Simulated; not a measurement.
{"formula": "KVO3", "space_group": "Pbcm", "property": "elastic stiffness", "method": {"name": "r²SCAN, from the stresses under strains of about 1% with the atoms relaxed, at 0 K", "program": "dft", "known_error": "In our tests of r²SCAN on semiconductors and insulators without moments, the bulk modulus was typically 6% from the measured one (167 crystals), and the shear modulus 4%, mostly too high (57)."}, "notes": ["The constants are the independent ones, in Voigt's notation, with x along a and y in the plane of a and b.", "The first three moduli are a polycrystal's, as Hill's means of Reuss's and Voigt's bounds, and they give the sound speeds and the Debye temperature. The hydrostatic bulk modulus is a single crystal's, in the limit of zero pressure. The minimum conductivity is Cahill's estimate of what vibrations alone would carry in the same solid fully disordered, at high temperature, and isn't the crystal's.", "An elastically stable crystal can still have unstable vibrations.", "The remaining notes are on the crystal's structure and ground state.", "In a chromate or an alkali metal's vanadate, the gap in r²SCAN can be too wide, as four were by 15 to 23% in our tests."], "caution": "Some of these results are doubtful; see the notes after them.", "structure": {"cell": {"a": 5.189, "b": 10.683, "c": 5.653}, "sites": [["K", "4d", 0.0616, 0.1041, 0.25], ["V", "4d", 0.4761, 0.8396, 0.25], ["O", "4c", 0.4126, 0.25, 0], ["O", "4d", 0.1594, 0.851, 0.25], ["O", "4d", 0.3932, 0.4787, 0.25]], "relaxed_in": "r²SCAN", "starting_structure": "a measured one from the Crystallography Open Database"}, "values": {"bulk_modulus_GPa": 32.4, "shear_modulus_GPa": 11.4, "young_modulus_GPa": 30.6, "poisson_ratio": 0.34, "elastically_stable": true, "elastic_constants_GPa": {"C11": 41.6, "C12": 25.0, "C13": 22.5, "C22": 49.5, "C23": 17.3, "C33": 76.1, "C44": 20.8, "C55": 1.4, "C66": 31.2}, "density_g_per_cm3": 2.93, "hydrostatic_bulk_modulus_GPa": 31.9, "bulk_modulus_bounds_GPa": [31.9, 33.0], "shear_modulus_bounds_GPa": [5.3, 17.5], "universal_anisotropy_index": 12, "bulk_over_shear_modulus": 2.84, "young_moduli_along_x_y_z_GPa": [26.3, 34.3, 63.5], "linear_compressibilities_along_x_y_z_per_TPa": [14.0, 10.9, 6.54], "longitudinal_sound_speed_km_per_s": 4.03, "transverse_sound_speed_km_per_s": 1.97, "mean_sound_speed_km_per_s": 2.22, "debye_temperature_K": 264, "minimum_lattice_thermal_conductivity_W_per_m_K": 0.71}, "measured": ["Measured: bulk modulus 84.7 GPa (single crystal, linear P-V fit, diamond-anvil single-crystal XRD).", "Measured: density 2.848 g/cm³ (orthorhombic, calculated from measured cell, X-ray density).", "Measured: density 2.9 g/cm³ (orthorhombic, directly measured)."], "ground_state": {"method": "r²SCAN", "program": "dft", "energy_above_hull_meV_per_atom": 0, "magnetic_order": "none"}, "notes_on_the_results": {"notes": ["The crystal is so anisotropic that its polycrystal's shear modulus, and what follows from that, is only a rough guide.", "Its softest strain costs so little that a small error could make it unstable, so the shear modulus, and all that follows from that, is rough."]}, "run_times": {"this_property": ["r²SCAN relaxation in a fixed cell for the elastic constants, 7 runs (20 atoms, 64 k-points): from 15 s (5 steps) to 22 s (6 steps) on 16 vCPUs (AMD EPYC), summing to 2.1 min."]}}